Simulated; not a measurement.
{"formula": "NaAuSe2", "space_group": "P2_1/c", "property": "electric field gradients and quadrupole couplings", "method": {"name": "r²SCAN", "program": "dft", "known_error": "These runs use's own PAW data, which differ from the ground state's."}, "notes": ["The gradients are for atoms at rest. Vzz is the tensor's principal value of largest size. A coupling is the size of eQVzz/h, for the isotope's tabulated quadrupole moment Q (Stone, IAEA, INDC(NDS)-0833, 2021). A site's number counts its element's sites in the structure's order.", "Spin–orbit coupling is left out, which can move the gradients at and beside Au. In our tests it moved some heavy elements' by next to nothing, and Bi's in Bi₂Se₃ by over half.", "The remaining notes are on the crystal's structure and ground state.", "The gap in r²SCAN is typically 20 to 30% too narrow, by our tests."], "caution": "Some of these results are doubtful; see the notes after them.", "structure": {"cell": {"a": 7.006, "b": 8.467, "c": 6.78, "beta": 104.84}, "sites": [["Na", "4e", 0.23, 0.1317, 0.012], ["Au", "4e", 0.2831, 0.6311, 0.9937], ["Se", "4e", 0.0855, 0.6695, 0.253], ["Se", "4e", 0.4811, 0.0765, 0.7138]], "relaxed_in": "r²SCAN", "starting_structure": "a measured one from the Crystallography Open Database"}, "values": {"sites": {"Na": {"Vzz_1e21_V_per_m2": 0.8, "asymmetry": 0.97, "isotope": "23Na", "quadrupole_coupling_size_MHz": 2.02, "highest_NQR_line_MHz": 1.16}, "Au": {"Vzz_1e21_V_per_m2": 20.6, "asymmetry": 0.22, "Vzz_axis": "at 87° to its shortest bond (to Se)", "isotope": "197Au", "quadrupole_coupling_size_MHz": 273, "highest_NQR_line_MHz": 138}, "Se1": {"Vzz_1e21_V_per_m2": -34.4, "asymmetry": 0.53}, "Se2": {"Vzz_1e21_V_per_m2": -38.8, "asymmetry": 0.17}}}, "ground_state": {"method": "r²SCAN", "program": "dft", "energy_above_hull_meV_per_atom": 0, "magnetic_order": "none"}, "notes_on_the_results": {"notes": ["By Löwdin's projections in the DFT code, Au's d orbitals hold 9.45 electrons, and dxy + dx²−y² − (dxz + dyz)/2 − dz² is −0.38, with z along the axis of Vzz. These counts move charge from anions to cations, so they compare only between sites with like neighbours, and to about 0.03 electron. A positive imbalance makes Vzz more positive, but uneven p orbitals, which aren't counted, often outweigh it.", "The gradient at Au is less sure than the known error says. Those of linear gold(I) were 11 to 38% too small, and those of square-planar gold(III) up to 1.9 mm/s off, most of all where the measured one is near zero.", "Where the asymmetry is near 1, Vzz's sign and axis say little.", "The remaining notes are on the crystal's structure and ground state.", "Learned potentials relaxed some other structures of this formula and put them higher, and DFT didn't calculate them, so one may still be lower."]}, "run_times": {"this_property": ["r²SCAN single point with electric field gradients (16 atoms, 120 k-points): 31 s on 4 vCPUs (Intel Xeon).", "r²SCAN single point (16 atoms, 120 k-points): 18 s on 16 vCPUs (AMD EPYC).", "Together these used 6.9 vCPU-minutes."]}}